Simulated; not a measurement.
{"material": "Pnma Ru₂Si(100) on I4/mmm Pt₂Si(101)", "family": "joints between two conductors", "design": {"substrate": "Pt2Si", "film": "Ru2Si", "fit": 1}, "method": "One abrupt interface between two stoichiometric slabs in vacuum, at 0 K, with the film strained to the substrate. Indices are on the axes of each space group's standard setting. Each crystal was relaxed beforehand in r²SCAN+rVV10 in VASP. The learned potential PET-MAD ranked its faces and endings, and with D3 chose the arrangement, and but for magnetic metals and some other magnets set the film's thinning and inner displacements and each slab's far face, which DFT holds as they are. r²SCAN+rVV10 in our DFT code (PAW, 480 eV, dipole correction) relaxed up to 6 Å on each side of the interface, and the same atoms of each slab alone, for up to three pairs of endings. The values are those of the pair with the highest work of separation less the cost of its two cuts, which is the potential's less what the bare slabs gain in DFT.", "check_against_measurements": {"summary": "The works were compared with published values for 30 pairs. The 6 pairs of solid elements, whose values rest on estimated surface energies, were 0.27 J/m² off (root mean square), but the 24 of a metal on a carbide, nitride or boride, mostly measured as liquid drops and then raised by 28% (the median by which the solid metals' calculated surface energies exceed their liquids' measured surface tensions), were 1.3 J/m² too high on average, and their differences hardly beat predicting none (1.15 against 1.26 J/m²). The work functions of 41 faces, nearly all of elements, were 0.31 eV off, and 0.11 eV too low on average. Works between other compounds, and the distance, are unchecked. About a fifth of the library was added after this comparison: most of its magnets, ordered alloys and semimetals, every crystal of over 24 atoms, and those with Pr, Nd or a noble gas.", "properties": {"work of separation": {"bar": "missed, with an error in a change of 1.18 J/m², against a bar of 0.45 and 1.44 for predicting no change", "least_change_taken_as_resolved": "1.45 J/m²"}, "contact potential": {"bar": "missed, with an error in a change of 0.41 eV, against a bar of 0.30 and 0.82 for predicting no change", "least_change_taken_as_resolved": "0.45 eV"}}}, "warnings": ["Nothing tests how far the two crystals would react in time, or whether this interface could be grown. Other faces, endings or oxygen contents can give very different values."], "substrate": {"formula": "Pt2Si", "space_group": "I4/mmm", "lattice_lengths_A": [3.938, 3.938, 5.954], "face": "(101)", "cells_in_the_ending": 1, "outer_planes_before_relaxing": "Pt, Si at 0.8 Å, Pt at 1.6 Å", "on_the_relaxed_bare_face": "each element's outermost atom lies at a depth of 0.0 Å for Pt and 0.5 Å for Si", "bare_work_function_eV": 5.04}, "film": {"formula": "Ru2Si", "space_group": "Pnma", "lattice_lengths_A": [5.26, 4.004, 7.383], "face": "(100)", "cells_in_the_ending": 1, "outer_planes_before_relaxing": "Ru₂, RuSi at 1.0 Å, RuSi at 1.7 Å, Ru₂ at 2.7 Å", "on_the_relaxed_bare_face": "each element's outermost atom lies at a depth of 0.0 Å for Ru and 1.0 Å for Si", "note": "The lattice lengths are the unstrained crystal's, and the bare levels the strained film's.", "bare_work_function_eV": 4.44}, "fit": "1 cell of Ru₂Si(100) on 2 of Pt₂Si(101), with [010] along [010], in 28.1 Å² and 54 atoms; the film is strained by −1.6% and −3.3% in the plane and +3.8% along its normal", "values": {"work_of_separation_J_per_m2": 4.49, "shortest_distance_across_A": 2.42, "contact_potential_eV": -0.6}, "standard_errors": {}, "definitions": {"work_of_separation_J_per_m2": "The energy to part the interface into two relaxed slabs, with the film still strained.", "shortest_distance_across_A": "The shortest distance between an atom of the substrate and one of the film.", "contact_potential_eV": "The film's work function less the substrate's, on the bare faces that join."}, "search": ["the learned potential PET-MAD, with D3's dispersion, relaxed 48 placings of 3 pairs of endings, and has a work of separation of 4.72 J/m² for this one", "Pt₂Si ends, before relaxing and in one cell of its face, in Pt, Si at 0.8 Å, Pt at 1.6 Å", "Ru₂Si ends, before relaxing and in one cell of its face, in Ru₂, RuSi at 1.0 Å, RuSi at 1.7 Å, Ru₂ at 2.7 Å"], "other_endings": ["in the same DFT with Ru₂Si ending in Ru, RuSi at 0.9 Å, RuSi at 1.6 Å, Ru₂ at 2.6 Å (the cut goes through a plane of Ru₂, and leaves it partly filled, with Ru), which ranks 0.37 J/m² behind: contact potential −0.46 eV and work of separation 4.10 J/m², with a bare work function of 4.59 eV for Ru₂Si and Ru–Si nearest across (its joined cell's furthest atom, of Si, moved 1.16 Å)", "in the same DFT with Ru₂Si ending in RuSi, Ru₂ at 1.1 Å, RuSi at 2.0 Å, RuSi at 2.7 Å, which ranks 0.77 J/m² behind: contact potential −0.24 eV and work of separation 3.61 J/m², with a bare work function of 4.81 eV for Ru₂Si and Ru–Si nearest across (its joined cell's furthest atom, of Si, moved 1.54 Å; less sure, for a rearranged joined cell and the start of a reaction or of mixing)"], "bonding": "shortest distance across 2.42 Å (Ru–Si, the film's atom first); contacts within 1.17 times their covalent radii and 0.7 Å of both atoms' shortest: Ru–Si 14.2 per nm² at 2.42–2.54 Å, Si–Pt 3.6 per nm² at 2.54 Å, Ru–Pt 35.6 per nm² at 2.73–3.00 Å", "structure": {"cell_A": [[3.938, 0.0, 0.0], [0.0, 7.139, 0.0], [0.0, 0.0, 38.4]], "symbols": "Pt Si Pt Pt Si Pt Pt Si Pt Pt Si Pt Pt Si Pt Pt Si Pt Pt Si Pt Pt Si Pt Ru Si Si Ru Ru Ru Ru Si Si Ru Ru Ru Ru Si Si Ru Ru Ru Ru Si Si Ru Ru Ru Ru Si Si Ru Ru Ru", "substrate_atoms": 24, "positions_from_the_learned_potential_A": [[1.97, 1.59, 6.75], [3.94, 0.38, 7.23], [3.94, 2.79, 8.19], [3.94, 0.42, 9.77], [3.94, 2.77, 10.6], [1.97, 1.55, 11.41], [3.94, 2.64, 13.05], [1.97, 1.45, 13.82], [0.0, 0.22, 14.59], [1.97, 1.3, 16.15], [0.01, 0.3, 17.22], [0.01, 2.7, 17.34], [3.94, 5.16, 6.75], [1.97, 3.95, 7.23], [1.97, 6.36, 8.19], [1.97, 3.99, 9.77], [1.97, 6.34, 10.6], [3.94, 5.12, 11.41], [1.97, 6.21, 13.05], [3.94, 4.99, 13.9], [1.97, 3.8, 14.75], [3.93, 5.18, 16.29], [1.98, 3.91, 17.92], [1.97, 6.29, 18.01], [1.97, 3.62, 31.65], [1.97, 5.93, 31.23], [0.0, 2.53, 30.85], [0.01, 0.1, 30.67], [0.0, 4.73, 29.93], [1.97, 1.67, 29.69], [1.97, 6.31, 28.9], [1.97, 3.89, 28.77], [0.0, 0.39, 28.28], [0.0, 2.76, 28.02], [0.0, 5.33, 27.22], [1.97, 1.16, 27.03], [1.97, 3.73, 26.31], [1.97, 6.11, 26.0], [0.0, 2.53, 25.61], [0.0, 0.16, 25.31], [0.0, 4.7, 24.52], [1.97, 1.78, 24.35], [1.97, 6.33, 23.6], [1.97, 3.96, 23.26], [0.0, 0.38, 22.91], [0.0, 2.75, 22.62], [0.0, 5.36, 21.82], [1.97, 1.09, 21.62], [1.97, 3.72, 20.86], [1.97, 6.08, 20.55], [0.01, 2.48, 20.28], [0.0, 0.12, 19.74], [0.0, 4.7, 19.2], [1.98, 1.75, 19.01]], "relaxed_positions_A": [[1.97, 1.59, 6.75], [3.94, 0.38, 7.23], [3.94, 2.79, 8.19], [3.94, 0.42, 9.77], [3.94, 2.77, 10.6], [1.97, 1.55, 11.41], [3.94, 2.64, 13.05], [1.97, 1.46, 13.83], [0.0, 0.24, 14.6], [1.97, 1.33, 16.15], [0.0, 0.33, 17.24], [0.0, 2.72, 17.32], [3.94, 5.16, 6.75], [1.97, 3.95, 7.23], [1.97, 6.36, 8.19], [1.97, 3.99, 9.77], [1.97, 6.34, 10.6], [3.94, 5.12, 11.41], [1.97, 6.21, 13.05], [3.94, 4.99, 13.91], [1.97, 3.83, 14.75], [3.94, 5.2, 16.29], [1.97, 3.93, 17.95], [1.97, 6.31, 18.04], [1.97, 3.59, 31.76], [1.97, 5.89, 31.35], [0.0, 2.5, 30.96], [0.0, 0.06, 30.78], [0.0, 4.7, 30.04], [1.97, 1.63, 29.81], [1.97, 6.28, 29.01], [1.97, 3.86, 28.88], [0.0, 0.36, 28.4], [0.0, 2.72, 28.13], [0.0, 5.29, 27.34], [1.97, 1.13, 27.15], [1.97, 3.69, 26.43], [1.97, 6.07, 26.12], [0.0, 2.5, 25.73], [0.0, 0.12, 25.42], [0.0, 4.67, 24.63], [1.97, 1.74, 24.47], [1.97, 6.28, 23.71], [1.97, 3.93, 23.36], [0.0, 0.35, 23.03], [0.0, 2.71, 22.71], [0.0, 5.33, 21.9], [1.97, 1.04, 21.71], [1.97, 3.68, 20.96], [1.97, 6.03, 20.57], [0.0, 2.44, 20.37], [0.0, 0.1, 19.77], [0.0, 4.67, 19.24], [1.97, 1.78, 19.05]], "largest_force_eV_per_A": 0.019}, "run_times": ["structure search with the learned potential PET-MAD and D3 (54 atoms): 189 s on 16 vCPUs (AMD EPYC).", "r²SCAN+rVV10 relaxation of a slab in our DFT code, 7 runs (24 to 54 atoms): 34 to 365 s each on 16 vCPUs (Intel Xeon).", "r²SCAN+rVV10 single point of a slab in our DFT code, 7 runs (24 to 54 atoms): 35 to 313 s each on 16 vCPUs (AMD EPYC, Intel Xeon)."]}